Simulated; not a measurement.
{"formula": "Mn3Co4Sb", "space_group": "I4/mmm", "property": "magnetic moments under pressure", "method": {"name": "r²SCAN, from cells of slightly less and more volume with the shape and atoms relaxed, at 0 K", "program": "dft", "known_error": "In our tests of r²SCAN on three strongly magnetic metals, the net moment's fall with pressure was within 12% of the measured one in two of them, but three times too small in YFe₂, and in 29 crystals whose d ln m/d ln V was 1 or more, another meta-GGA found no magnetic order in half, and typically differed by a factor of two in the rest."}, "notes": ["r²SCAN can give V, Cr or Mn moments that are too large, or that the real metal lacks, and may then make it far too soft. In one test, on ten metals in which a third or more of the atoms were of those elements and had at least 1 μB, three bulk moduli were 24 to 43% below the measured ones, and the rest within 18%.", "The values leave out spin–orbit coupling.", "The remaining notes are on the crystal's structure and ground state.", "r²SCAN puts the magnetic metals Cr, Fe and Co too low in energy beside many of their compounds, so one that has been made can seem unstable, most of all where that element is among its competing phases.", "r²SCAN can give a metal moments that are too large, or that the real one lacks, and can choose the wrong order.", "r²SCAN's large moments on Mn made several metals' volumes over 5% too large in our tests."], "values": {"log_moment_slope_with_log_volume": 0.26, "hydrostatic_bulk_modulus_GPa": 191}, "structure": {"cell": {"a": 4.117, "c": 11.693}, "sites": [["Mn", "2a", 0, 0, 0], ["Mn", "4e", 0, 0, 0.2494], ["Co", "8g", 0, 0.5, 0.1297], ["Sb", "2b", 0, 0, 0.5]], "relaxed_in": "r²SCAN", "starting_structure": "a guess, made by putting other elements into another crystal's structure, and relaxing or resizing it with learned potentials"}, "ground_state": {"method": "r²SCAN", "program": "dft", "energy_above_hull_meV_per_atom": 18, "magnetic_order": "ferromagnetic"}, "notes_on_the_results": {"notes": ["With 2% less and more volume (steps of 0.02 in ln V), and the shape and atoms relaxed, in the same magnetic order, the pressure changes by +4.02 and −3.63 GPa, which is a bulk modulus of 191 GPa. Each 1% of volume changes a by 0.33% and c by 0.34%.", "The integral of the spin density's size, which is 1.97 μB per atom, changes by −0.49% when squeezed and by +0.53% when stretched, so d ln m/d ln V is 0.26. The net moment changes by −0.004 and +0.011 μB per formula unit."]}, "run_times": {"this_property": ["r²SCAN relaxation in a fixed cell, 5 runs (8 atoms, 864 k-points, spin-polarised): from 9 s (2 steps) to 17 s (3 steps) on 16 vCPUs (AMD EPYC), summing to 66 s."]}}